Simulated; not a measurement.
{"formula": "Ni12ZnSn3", "space_group": "P4/mmm", "property": "Bader charges", "method": {"name": "r²SCAN, with Bader's analysis of the density", "program": "our DFT code", "known_error": "In our tests on over 100 crystals, our DFT code's and VASP's mean charges of an element differed by 0.01 e in the median, and by about 0.3 e at most, in perchlorates, where our DFT code's match a calculation with all the electrons."}, "notes": ["Sites are numbered by element in the order of the structure's list, and are given only where an element's atoms differ by 0.05 e or more.", "A Bader charge is not an oxidation state: in a salt it's usually smaller, and in an alloy it also counts how the atoms share the space.", "Our own script averages the atoms' charges, and gives any maximum of the density on a bond between two like atoms of a non-metal or metalloid to those atoms.", "Electrons between the atoms, as in an electride, count as an atom's unless the density has a maximum there.", "The values leave out spin–orbit coupling.", "The remaining notes are on the crystal's structure and ground state.", "r²SCAN can give a metal moments that are too large, or that the real one lacks, and can choose the wrong order."], "caution": "The crystal's structure or ground state is in some doubt; see the notes after the results.", "values": {"mean_charges_e": {"Ni": -0.17, "Zn": 0.31, "Sn": 0.58}, "charges_of_unlike_sites_e": {"Ni1": -0.07, "Ni2": -0.2, "Ni3": -0.2, "Ni4": -0.15, "Ni5": -0.19}, "mean_basin_volumes_Å3": {"Ni": 11.7, "Zn": 10.6, "Sn": 14.7}}, "structure": {"cell": {"a": 3.668, "c": 14.48}, "sites": [["Ni", "1a", 0, 0, 0], ["Ni", "1b", 0, 0, 0.5], ["Ni", "2g", 0, 0, 0.2455], ["Ni", "4i", 0, 0.5, 0.1149], ["Ni", "4i", 0, 0.5, 0.3716], ["Zn", "1c", 0.5, 0.5, 0], ["Sn", "1d", 0.5, 0.5, 0.5], ["Sn", "2h", 0.5, 0.5, 0.2423]], "relaxed_in": "r²SCAN", "starting_structure": "a calculated one, made by putting other elements into a structure from the Materials Project or the Crystallography Open Database and relaxing it with the learned potential PET-OMat"}, "ground_state": {"method": "r²SCAN", "program": "our DFT code", "energy_above_hull_meV_per_atom": 16, "magnetic_order": "ferromagnetic", "kind_of_order_is_decided_in_this_method": false}, "notes_on_the_results": {"notes": ["The remaining notes are on the crystal's structure and ground state.", "The magnetic order is undecided, since the lowest states are too close to rank with confidence."]}, "run_times": {"this_property": ["Our DFT code, r²SCAN single point with Bader charges (16 atoms, 1,296 k-points, spin-polarised): 3.7 min on 16 vCPUs (Intel Xeon)."]}}